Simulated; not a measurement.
{"series": "A metal's adatom takes a ligand from the terrace and desorbs (the metal and its face: Nb on Nb(110); the atoms of that element that it already has: 1; its other ligands, which are O atoms: 1; the atoms of that element on the cell's terrace: 4)", "what_changes": "the element that it takes", "about": "These values are gathered from the members' own records, and the series may have further members that aren't given here. A pair of members is compared in the methods that have both. The methods disagree on it if two put it in opposite orders, each by more than any stated margin, and it's otherwise too close to tell if one is within that margin. Signs are counted likewise. A percentage is null where the mean size is within the margin. Agreement between methods doesn't show that they're right.", "quantities": [{"quantity": "the barrier to the ligand's uptake, from the lowest earlier minimum, in eV", "methods_and_checks": ["Plane-wave PAW DFT on slabs in the DFT code, with no zero-point terms. A learned potential proposed the structures, r²SCAN+rVV10 converged them, and any other method is a single point on those. This sort of step hasn't been checked against measurements. In a related check of 14 measured bonds of H, O, Cl and I atoms to metals, r²SCAN+rVV10 overbound by a mean 12% (28% in the four with a halogen), where RPBE erred by 5%. RPBE has no dispersion term, so can put a state that dispersion binds, as it does a large adsorbed molecule, far too high. The methods' agreement is therefore also counted without it. Each member's path starts from just one arrangement. So a difference of several tenths of an eV, or as much as a barrier itself, may only reflect the side from which the ligand comes, or a missed path."], "members": [{"member": "F", "note": "Its own record lists a doubt. The barrier counts from before a move of 1.6 Å to the path's start, whose own saddle wasn't located. Its path ends 0.16 eV above the lowest adsorbed product found. ", "r²SCAN+rVV10": 0.63, "rev-vdW-DF2": 0.55, "RPBE": 0.37}, {"member": "Cl", "note": "Its own record lists a doubt.", "r²SCAN+rVV10": 0.57, "rev-vdW-DF2": 0.51, "RPBE": 0.52}], "agreement": {"margin": 0.03, "all methods but RPBE": {"on_each_member's_sign": {"agree": 2, "disagree": 0}, "on_each_pair's_order": {"agree": 1, "disagree": 0}}, "all methods": {"on_each_member's_sign": {"agree": 2, "disagree": 0}, "on_each_pair's_order": {"agree": 0, "disagree": 1}}, "rev-vdW-DF2 against r²SCAN+rVV10": {"on_each_member's_sign": {"agree": 2, "disagree": 0}, "on_each_pair's_order": {"agree": 1, "disagree": 0}, "mean_difference": -0.07, "mean_absolute_difference_as_percent_of_the_mean_size": 11.7, "mean_absolute_difference_in_changes_between_members_as_percent_of_their_mean_size": 33.3}, "RPBE against r²SCAN+rVV10": {"on_each_member's_sign": {"agree": 2, "disagree": 0}, "on_each_pair's_order": {"agree": 0, "disagree": 1}, "mean_difference": -0.155, "mean_absolute_difference_as_percent_of_the_mean_size": 25.8, "mean_absolute_difference_in_changes_between_members_as_percent_of_their_mean_size": 350.0}}}, {"quantity": "the reaction energy of the ligand's uptake, to the lowest adsorbed product found, in eV", "methods_and_checks": ["Plane-wave PAW DFT on slabs in the DFT code, with no zero-point terms. A learned potential proposed the structures, r²SCAN+rVV10 converged them, and any other method is a single point on those. This sort of step hasn't been checked against measurements. In a related check of 14 measured bonds of H, O, Cl and I atoms to metals, r²SCAN+rVV10 overbound by a mean 12% (28% in the four with a halogen), where RPBE erred by 5%. RPBE has no dispersion term, so can put a state that dispersion binds, as it does a large adsorbed molecule, far too high. The methods' agreement is therefore also counted without it."], "members": [{"member": "F", "note": "Its own record lists a doubt.", "r²SCAN+rVV10": 0.45, "rev-vdW-DF2": 0.31}, {"member": "Cl", "note": "Its own record lists a doubt.", "r²SCAN+rVV10": 0.37, "rev-vdW-DF2": 0.34, "RPBE": 0.34}]}, {"quantity": "the desorption energy of the lowest adsorbed product found, in eV", "methods_and_checks": ["Plane-wave PAW DFT on slabs in the DFT code, with no zero-point terms. A learned potential proposed the structures, r²SCAN+rVV10 converged them, and any other method is a single point on those. This sort of step hasn't been checked against measurements. In a related check of 14 measured bonds of H, O, Cl and I atoms to metals, r²SCAN+rVV10 overbound by a mean 12% (28% in the four with a halogen), where RPBE erred by 5%. RPBE has no dispersion term, so can put a state that dispersion binds, as it does a large adsorbed molecule, far too high. The methods' agreement is therefore also counted without it."], "members": [{"member": "F", "note": "Its own record lists a doubt.", "r²SCAN+rVV10": 4.55, "rev-vdW-DF2": 4.1, "RPBE": 2.78}, {"member": "Cl", "note": "Its own record lists a doubt.", "r²SCAN+rVV10": 5.47, "rev-vdW-DF2": 4.99, "RPBE": 3.05}], "agreement": {"margin": 0.03, "all methods but RPBE": {"on_each_member's_sign": {"agree": 2, "disagree": 0}, "on_each_pair's_order": {"agree": 1, "disagree": 0}}, "all methods": {"on_each_member's_sign": {"agree": 2, "disagree": 0}, "on_each_pair's_order": {"agree": 1, "disagree": 0}}, "rev-vdW-DF2 against r²SCAN+rVV10": {"on_each_member's_sign": {"agree": 2, "disagree": 0}, "on_each_pair's_order": {"agree": 1, "disagree": 0}, "mean_difference": -0.465, "mean_absolute_difference_as_percent_of_the_mean_size": 9.3, "mean_absolute_difference_in_changes_between_members_as_percent_of_their_mean_size": 3.3}, "RPBE against r²SCAN+rVV10": {"on_each_member's_sign": {"agree": 2, "disagree": 0}, "on_each_pair's_order": {"agree": 1, "disagree": 0}, "mean_difference": -2.09, "mean_absolute_difference_as_percent_of_the_mean_size": 41.8, "mean_absolute_difference_in_changes_between_members_as_percent_of_their_mean_size": 70.7}}}, {"quantity": "the reaction energy, to the product in the gas, in eV", "methods_and_checks": ["Plane-wave PAW DFT on slabs in the DFT code, with no zero-point terms. A learned potential proposed the structures, r²SCAN+rVV10 converged them, and any other method is a single point on those. This sort of step hasn't been checked against measurements. In a related check of 14 measured bonds of H, O, Cl and I atoms to metals, r²SCAN+rVV10 overbound by a mean 12% (28% in the four with a halogen), where RPBE erred by 5%. RPBE has no dispersion term, so can put a state that dispersion binds, as it does a large adsorbed molecule, far too high. The methods' agreement is therefore also counted without it."], "members": [{"member": "F", "note": "Its own record lists a doubt.", "r²SCAN+rVV10": 5.0, "rev-vdW-DF2": 4.41, "RPBE": 2.94}, {"member": "Cl", "note": "Its own record lists a doubt.", "r²SCAN+rVV10": 5.84, "rev-vdW-DF2": 5.33, "RPBE": 3.4}], "agreement": {"margin": 0.03, "all methods but RPBE": {"on_each_member's_sign": {"agree": 2, "disagree": 0}, "on_each_pair's_order": {"agree": 1, "disagree": 0}}, "all methods": {"on_each_member's_sign": {"agree": 2, "disagree": 0}, "on_each_pair's_order": {"agree": 1, "disagree": 0}}, "rev-vdW-DF2 against r²SCAN+rVV10": {"on_each_member's_sign": {"agree": 2, "disagree": 0}, "on_each_pair's_order": {"agree": 1, "disagree": 0}, "mean_difference": -0.55, "mean_absolute_difference_as_percent_of_the_mean_size": 10.1, "mean_absolute_difference_in_changes_between_members_as_percent_of_their_mean_size": 9.5}, "RPBE against r²SCAN+rVV10": {"on_each_member's_sign": {"agree": 2, "disagree": 0}, "on_each_pair's_order": {"agree": 1, "disagree": 0}, "mean_difference": -2.25, "mean_absolute_difference_as_percent_of_the_mean_size": 41.5, "mean_absolute_difference_in_changes_between_members_as_percent_of_their_mean_size": 45.2}}}]}